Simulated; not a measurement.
{"formula": "Fr4HfTe4", "space_group": "I-42m", "property": "spin–orbit splittings at the band edges", "method": {"name": "r²SCAN with spin–orbit coupling", "program": "dft", "known_error": "In our tests on 11 semiconductors with no atom heavier than tellurium, r²SCAN's split-off energies were typically 5% under the measured ones (in Carrier and Wei, arXiv:cond-mat/0403409), while its gaps are usually too narrow, and its spin splittings have had only one test against measurement (Sakano et al., arXiv:1205.3005)."}, "notes": ["The bands, and so the gap, were made self-consistent with spin–orbit coupling, with no atom moved.", "Coordinates of k are in the reciprocal axes of the conventional cell.", "The remaining notes are on the crystal's structure and ground state.", "Nearly all the compounds of Fr from which the hull is built are copies of like elements' compounds, so a missing competing phase is likelier than usual.", "The gap in r²SCAN+rVV10 is typically 20 to 30% too narrow, by our tests.", "With spin–orbit coupling a gap in r²SCAN+rVV10 is usually too narrow, so it needn't be nearer the real one than the gap without."], "caution": "Some of these results are doubtful; see the notes after them.", "values": {"r²SCAN_gap_without_the_coupling_eV": 2.6, "r²SCAN_gap_with_the_coupling_eV": 2.38, "valence_top_at": "near k = (0.02, 0.02, 1)", "conduction_bottom_at": "near k = (0.02, 0.02, 1)", "valence_spin_splitting_meV": 5, "valence_spin_splitting_coefficient_α_eV_Å": 0.11, "conduction_spin_splitting_meV": 23, "conduction_spin_splitting_coefficient_α_eV_Å": 0.32}, "structure": {"cell": {"a": 7.772, "c": 15.485}, "sites": [["Fr", "8i", 0.1956, 0.1956, 0.3566], ["Hf", "2a", 0, 0, 0], ["Te", "8i", 0.2006, 0.2006, 0.1033]], "relaxed_in": "r²SCAN+rVV10", "starting_structure": "a guess, made by putting other elements into another crystal's structure, with its cell estimated from like compounds, by learned potentials and a fit to DFT's volumes"}, "ground_state": {"method": "r²SCAN+rVV10", "program": "dft", "energy_above_hull_meV_per_atom": 0, "magnetic_order": "none"}, "notes_on_the_results": {"notes": ["Without the coupling, the valence edge at the zone-boundary point k = (0, 0, 1) has three levels within 55 meV. With it, the second pair of levels there lies 37 meV lower than the first, and the third 527 meV lower. The closest fit to one threefold level has a split-off energy of 507 meV. That doesn't count as a value, since without the coupling another level lies 586 meV lower, and the coupling here may be strong enough to mingle the two.", "Without the coupling, the conduction edge isn't a threefold level that lies clear of the other bands, so it gets no split-off energy.", "Spins at the valence edge: the band's two branches lie 5.4 meV apart. The edge lies 0.024 Å⁻¹ from the zone-boundary point k = (0, 0, 1), where time reversal makes them meet, and 1.2 meV higher than the band there. Near that point they part by 2αk, with a linear coefficient α of 0.11 eV Å across [0 0 1] and next to nothing along it. The spins turn the opposite way to k as k goes round the point, in Dresselhaus's pattern. Their component along any one axis makes up at most 50% of their squared length, with each direction of k weighted by its splitting squared. Rashba's pattern makes up 0% of the spins' squared length, with the same weights.", "Spins at the conduction edge: the band's two branches lie 23 meV apart. The edge lies 0.036 Å⁻¹ from the zone-boundary point k = (0, 0, 1), where time reversal makes them meet, and 6.0 meV lower than the band there. Near that point they part by 2αk, with a linear coefficient α of 0.32 eV Å across [0 0 1] and next to nothing along it. The spins turn the opposite way to k as k goes round the point, in Dresselhaus's pattern. Their component along any one axis makes up at most 50% of their squared length, with each direction of k weighted by its splitting squared. Rashba's pattern makes up 0% of the spins' squared length, with the same weights."]}, "run_times": {"this_property": ["r²SCAN single point, 2 runs (9 atoms): 24 s (3×3×3 k-mesh) and 50 s (5×5×5 k-mesh) on 4 vCPUs (Intel Xeon).", "r²SCAN single point with band energies, 3 runs (9 atoms, 3×3×3 k-mesh): from 50 s (bands at 12 k-points) to 1.7 min (bands at 41 k-points) on 4 vCPUs (Intel Xeon), summing to 3.5 min.", "r²SCAN+SOC single point with band energies (9 atoms, 3×3×3 k-mesh, with a search for the band edges over many further k-points): 6.4 min on 16 vCPUs (Intel Xeon).", "Together these used 2.0 vCPU-hours."]}}